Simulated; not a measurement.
{"formula": "Sc3CoIn2", "space_group": "P4/mmm", "property": "surface energy and work function", "of": {"face": "(1 0 0)", "terminations": ["3 Sc, with CoIn2 at 1.65 Å beneath it as cut", "CoIn2, with 3 Sc at 1.65 Å beneath it as cut"]}, "method": {"name": "r²SCAN on a slab", "program": "dft", "known_error": "In our r²SCAN tests on four faces of Fe and Ni, work functions were 0.25 to 1.0 eV too low, and Fe's mean surface energy matched measurement; other magnets' are untested."}, "notes": ["The slab was started in the crystal's magnetic order, and no other was tried at the face.", "The surface stress is rough: in our test on one face of a metal, it went from 0.8 to 1.9 N/m with the mesh and the thickness.", "The moments are sizes, for each element's outermost atoms, however deep those lie. Each is within a sphere whose radius is about 0.4 of its atom's shortest bond, so a change in that bond at the face changes the value by that alone.", "The cut breaks 21.8 Sc–In (3.09 to 3.10 Å), 10.9 Sc–Co (2.76 Å), 8.2 Sc–Sc (3.29 Å) and 5.4 In–In (3.29 Å) bonds per nm², for the two new faces together.", "The slab's two sides differ, so its energy and stress are their means, and any pair of numbers is in the order of the terminations.", "The slab is bare and stoichiometric. A learned potential (PET-OMat) chose its cut and starting positions, from which r²SCAN relaxed it, with its middle held. A reconstruction may have been missed, and no other thickness was tried.", "The remaining notes are on the crystal's structure and ground state.", "r²SCAN puts the magnetic metals Cr, Fe and Co too low in energy beside many of their compounds, so one that has been made can seem unstable, most of all where that element is among its competing phases.", "r²SCAN can give a metal moments that are too large, or that the real one lacks, and can choose the wrong order."], "structure": {"cell": {"a": 3.292, "c": 11.169}, "sites": [["Sc", "1a", 0, 0, 0], ["Sc", "2g", 0, 0, 0.3664], ["Co", "1d", 0.5, 0.5, 0.5], ["In", "2h", 0.5, 0.5, 0.183]], "relaxed_in": "r²SCAN", "starting_structure": "a guess, made by putting other elements into another crystal's structure, and relaxing or resizing it with learned potentials", "slab": {"atoms": 48, "thickness_A": 13.2, "surface_cell": {"a": 3.29, "b": 22.34, "gamma": 90.0}}}, "values": {"mean_surface_energy_J_per_m2": 1.61, "work_function_eV": [3.24, 4.19], "mean_tensile_surface_stress_averaged_over_directions_N_per_m": 0.9, "outer_atoms_move_out_from_slab_middle_A": [{"Sc": -0.11}, {"Co": -0.3, "In": -0.01}], "moment_within_spheres_of_topmost_atoms_μB": [{"Sc": {"least": 0.03, "greatest": 0.53}, "Co": 1.56}, {"Sc": 0.18, "Co": 1.58}], "their_moment_within_spheres_in_the_crystal_μB": [{"Sc": 0.19, "Co": 1.6}, {"Sc": 0.19, "Co": 1.6}]}, "ground_state": {"method": "r²SCAN", "program": "dft", "energy_above_hull_meV_per_atom": 1, "magnetic_order": "ferrimagnetic"}, "notes_on_the_results": {"notes": ["Another cut of this face gives 1.61 J/m²."]}, "run_times": {"this_property": ["The learned potential PET-OMat, first guess at the structure, which DFT may not use (12 atoms): 9 s on 4 vCPUs (AMD EPYC).", "The learned potential PET-OMat, screening and relaxations of candidate slabs, 3 runs (at most 96 atoms): from 37 s (1 face) to 4.5 min (13 faces) on 16 vCPUs, summing to 6.0 min.", "r²SCAN relaxation in a fixed cell, 4 runs (spin-polarised, cell with vacuum): from 76 s (12 atoms, 121 k-points, 4 steps) to 31 min (48 atoms, 22 k-points, 6 steps) on 16 vCPUs, summing to 46 min.", "r²SCAN single point, 7 runs (spin-polarised): from 42 s (12 atoms, 867 k-points) to 11 min (48 atoms, 51 k-points, cell with vacuum) on 16 vCPUs (Intel Xeon), summing to 37 min.", "Together these used 24 vCPU-hours.", "These runs were for 4 cuts of its faces together."]}}